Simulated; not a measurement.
{"formula": "LuPO4", "space_group": "I4_1/amd", "property": "relaxed structure and ground state", "method": {"name": "B3LYP", "program": "dft", "in_general": "The crystal is relaxed with density functional theory in a plane-wave PAW code, using B3LYP, a hybrid functional that was fitted to molecules, with a fifth of exact exchange, with spin. DFT starts from a learned potential's guess (PET-MAD or PET-OMat) where that lies near the starting structure, and from the starting structure too where the guess goes far. A few collinear magnetic orders are tried wherever a moment survives, and the relaxation keeps the starting symmetry unless such an order lowers it. All this is at 0 K, for perfectly ordered crystals, without zero-point energy, spin–orbit coupling, a Hubbard U or long-range dispersion forces. Here r²SCAN relaxes each crystal first and searches its magnetic orders. B3LYP then relaxes it again on a coarser k-mesh, and its energy is corrected to the usual mesh by the change that r²SCAN shows between the two. In HSE06, where we tested it, that leaves an error of about 2 meV per atom in an insulator, and up to 20 in a metal. Where both functionals give a crystal no moments and a gap of over 0.15 eV, and r²SCAN shows that the coarser mesh displaces its structure, that is corrected in the same way."}, "structure": {"origin_choice": 2, "cell": {"a": 6.867, "c": 6}, "sites": [["Lu", "4a", 0, 0.75, 0.125], ["P", "4b", 0, 0.25, 0.375], ["O", "16h", 0, 0.0752, 0.2136]], "relaxed_in": "B3LYP", "starting_structure": "a measured one from the Crystallography Open Database", "before_relaxation": {"space_group": "I4_1/amd", "origin_choice": 2, "cell": {"a": 6.79, "c": 5.956}, "sites": [["Lu", "4a", 0, 0.75, 0.125], ["P", "4b", 0, 0.25, 0.375], ["O", "16h", 0, 0.0723, 0.2163]]}}, "values": {"volume_Å3_per_atom": 11.79, "density_g_per_cm3": 6.34, "formation_energy_eV_per_atom": -3.218, "band_gap_eV": 8.15, "least_direct_gap_eV": 8.15, "magnetic_order": "none"}, "measured": ["Measured at 298 K: a = 6.790 Å and c = 5.956 Å (Patwe et al., American Mineralogist, 2009; COD 9013507). The relaxed volume is 3.0% larger. In the measured cell, the relaxed fractional coordinates put every atom within 0.03 Å of its measured place."], "notes_on_the_results": {"notes": ["Relaxed LuPO₄: space group I4_1/amd, 12 atoms in the primitive cell, 11.79 Å³ per atom, 6.34 g/cm³", "Neighbours: Lu has 8 O (4 at 2.30 and 4 at 2.36 Å) [distorted LuO₈ triangular dodecahedron]. P has 4 O at 1.54 Å. O has 1 P at 1.54 Å and 2 Lu at 2.30 and 2.36 Å. The shortest Lu–Lu distance is 3.75 Å.", "Formation energy: −3.218 eV per atom, from hcp Lu (space group P6_3/mmc, ferromagnetic in the lowest state that our search found in B3LYP, unlike the real metal), black P (space group Cmce; measured enthalpies usually start from red P or else from white P, which lies higher) and O₂ molecules.", "Magnetism: no moments.", "r²SCAN had relaxed the crystal to 11.46 Å³ per atom.", "Band gap (B3LYP): 8.15 eV, direct, at Γ. On this structure r²SCAN's gap is 6.65 eV, and direct."]}, "run_times": {"this_calculation": ["r²SCAN single point, 4 runs (12 atoms): from 4 s (3×3×3 k-mesh) to 9 s (256 k-points) on 4 vCPUs (AMD EPYC), summing to 28 s.", "r²SCAN relaxation (12 atoms, 4×4×4 k-mesh, 5 steps): 8 s on 4 vCPUs (AMD EPYC).", "B3LYP relaxation (12 atoms, 3×3×3 k-mesh, 6 steps): 14 s on 16 vCPUs (AMD EPYC).", "r²SCAN single point with band energies, 2 runs (12 atoms, 4×4×4 k-mesh): 4 s (bands at 3 k-points) and 8 s (bands at 50 k-points) on 4 vCPUs (AMD EPYC).", "B3LYP single point with band energies (12 atoms, 32 k-points, bands at 1 k-point): 11 s on 16 vCPUs (AMD EPYC).", "Together these used 9.9 vCPU-minutes."]}}